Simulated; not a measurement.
{"formula": "Zn3FeInO6", "space_group": "R3m", "property": "electronic permittivity and Born charges", "method": {"name": "HSE06 perturbation theory, with the ions held, on the structure from r²SCAN+U (U = 2.5 eV on Fe), in its magnetic order and averaged over that order's domains", "program": "dft", "known_error": "In our tests of HSE06 on 15 magnetic insulators, beside four in which it gave no value or didn't finish, the electronic permittivity was typically 6% from the measured one, and no crystal's mean error was much over 10%, except in two compounds of Eu, whose values were 20 and 51% too high."}, "notes": ["The indices and the reflectance, at normal incidence, hold well below the gap and above the vibrations, and the polarisability is by Clausius and Mossotti's relation. A single permittivity is a mean over directions, and the single index and the reflectance follow from the mean electronic permittivity. The principal indices are listed lowest first, and the birefringence is their spread.", "Tensors have x along a and y in the plane of a and b, and a Born tensor is that of the atom at its site's listed position, with a row for each direction of the field. An element's sites are numbered in the structure's order.", "The structure's stability wasn't tested in HSE06.", "The remaining notes are on the crystal's structure and ground state.", "In our tests on oxides, the gap in r²SCAN with a U missed measured ones by 0.5 eV on average, and was about as often too wide as too narrow.", "r²SCAN+U can choose the wrong magnetic order, or give one to a crystal that really has none."], "caution": "The crystal's structure or ground state is in some doubt; see the notes after the results.", "values": {"electronic_permittivity": 4.1, "refractive_index": 2.02, "principal_refractive_indices": [2.024, 2.024, 2.025], "birefringence": 0.001, "reflectance_below_the_gap": 0.115, "electronic_polarisability_Å3_per_formula_unit": 15.9, "electronic_permittivity_tensor": [[4.1, 0, 0], [0, 4.1, 0], [0, 0, 4.1]], "born_charges_e": [{"site": "Zn1", "mean": 2.18, "tensor": [[2.04, 0, 0], [0, 2.04, 0], [0, 0, 2.45]]}, {"site": "Zn2", "mean": 2.15, "tensor": [[2.04, 0, 0], [0, 2.04, 0], [0, 0, 2.36]]}, {"site": "Zn3", "mean": 2.21, "tensor": [[2.1, 0, 0], [0, 2.1, 0], [0, 0, 2.44]]}, {"site": "Fe", "mean": 3.27, "tensor": [[3.22, 0, 0], [0, 3.22, 0], [0, 0, 3.38]]}, {"site": "In", "mean": 3.26, "tensor": [[3.52, 0, 0], [0, 3.52, 0], [0, 0, 2.75]]}, {"site": "O1", "mean": -2.2, "tensor": [[-2.65, 0, 0], [0, -2.65, 0], [0, 0, -1.3]]}, {"site": "O2", "mean": -2.17, "tensor": [[-2.09, 0, 0], [0, -2.09, 0], [0, 0, -2.31]]}, {"site": "O3", "mean": -2.15, "tensor": [[-2.02, 0, 0], [0, -2.02, 0], [0, 0, -2.42]]}, {"site": "O4", "mean": -2.16, "tensor": [[-2.02, 0, 0], [0, -2.02, 0], [0, 0, -2.43]]}, {"site": "O5", "mean": -2.2, "tensor": [[-2.07, 0, 0], [0, -2.07, 0], [0, 0, -2.46]]}, {"site": "O6", "mean": -2.2, "tensor": [[-2.06, 0, 0], [0, -2.06, 0], [0, 0, -2.47]]}]}, "structure": {"cell": {"a": 3.297, "c": 41.678}, "sites": [["Zn", "3a", 0, 0, 0], ["Zn", "3a", 0, 0, 0.1261], ["Zn", "3a", 0, 0, 0.521], ["Fe", "3a", 0, 0, 0.3964], ["In", "3a", 0, 0, 0.2605], ["O", "3a", 0, 0, 0.0633], ["O", "3a", 0, 0, 0.1734], ["O", "3a", 0, 0, 0.348], ["O", "3a", 0, 0, 0.4451], ["O", "3a", 0, 0, 0.568], ["O", "3a", 0, 0, 0.9532]], "relaxed_in": "r²SCAN+U (U = 2.5 eV on Fe)", "starting_structure": "a calculated one, made by putting other elements into a structure from the Materials Project or the Crystallography Open Database and relaxing it with the learned potential PET-OMat"}, "ground_state": {"method": "r²SCAN+U", "program": "dft", "energy_above_hull_meV_per_atom": 10, "magnetic_order": "antiferromagnetic"}, "notes_on_the_results": {"notes": ["The remaining notes are on the crystal's structure and ground state.", "A non-collinear magnetic order, of which none was calculated, is likely to be lower.", "In its magnetic order, a distortion shifts atoms by up to 0.02 Å, which is averaged out in the structure that is given."]}, "run_times": {"this_property": ["HSE06 single point (22 atoms, 18 k-points, spin-polarised): 36 s on 16 vCPUs (AMD EPYC).", "HSE06 DFPT permittivity and Born charges with their ground state (22 atoms, 18 k-points, further k-points of its own for the field's response, spin-polarised): 6.9 min on 32 vCPUs (AMD EPYC).", "Together these used 3.8 vCPU-hours."]}}